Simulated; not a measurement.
{"step": "Co(iPr-dad)2* → Co(iPr-dad)* + iPr-dad*", "covered_by": "N(CH3)2*, 3 in the cell, or 1.9 a nm²", "abbreviations": {"iPr-dad": "1,4-diisopropyl-1,4-diazabutadiene, C8H16N2"}, "face": "CoSi(100)", "about": "Part of a network of reactions for the thermal atomic layer deposition of CoSi on itself. The slab was cut from the crystal at rev-vdW-DF2's lattice (a = 4.419 Å), and is 7.5 Å thick, with its lowest 50% of atoms held and Co and Si outermost. In rev-vdW-DF2 it had the lowest surface energy, by only 1 to 3%, of 29 endings of 6 low-index faces that aren't polar, each in its smallest cell, at chemical potentials midway between those of the film's equilibria with its two neighbouring solids. In rev-vdW-DF2's tests of this slab with Cl, CO and an adatom, a finer k-mesh than the energies' moved an energy of adsorption by up to 0.008 eV (0.5%), a wider cell (where the site was the same) by 0.005 eV (0.3%), and more held layers by 0.01 eV (0.7%), where the percentages are of those energies' mean size. The clean slab has no moment in rev-vdW-DF2, but r²SCAN+rVV10 has a magnetic state that is 20 meV an atom lower, which isn't used.", "method": "Plane-wave PAW DFT in our DFT code. rev-vdW-DF2 made the structures and vibrations, from starts that learned potentials proposed, and r²SCAN+rVV10, optB88-vdW and RPBE are single points on those structures. optB88-vdW is close kin to rev-vdW-DF2, so their agreement shows little. RPBE has no dispersion, so it binds large fragments too weakly, to the slab and to each other. A star marks what is adsorbed. Energies are electronic, with no zero-point energy unless they say so. PET-MAD ran with D3 dispersion. The slab is Co64Si64, with its lowest 64 atoms held, in a cell of 1.56 nm² by 27.5 Å, with a dipole correction. Its k-mesh is 2×2 shifted for structures and 2×2 shifted for energies, which are extrapolated from a Gaussian smearing of 0.2 eV. Each energy had a search for lower electronic states. rev-vdW-DF2's also tested for a magnet, and the other methods have spin only where it found one. In a bond or a structure the slab's atoms are marked (s) and the layer's (l), and z is from the slab's highest atom under the layer alone. Atoms count as bonded within 1.22 times the sum of their covalent radii plus 0.1 Å, and hollows of different stacking aren't told apart. Wavenumbers are with the slab held still, so by the reduced mass the stretch of a bond to one of its atoms is too low, by up to about half where that atom is much the lighter. The layer is held still too, so the stretch of a heavy atom's bond to one of its light atoms can be several times too low. The layer's copies are spectators, and whatever the equation names is added to them. Every structure has that same count, which stay whole on the slab but are arranged anew, and its energy is taken against the layer alone, as its own search arranged it, which needn't be the lowest way. What is added can squeeze the spectators into the rest of a small cell, which can cost more than on a wide face at this coverage. Only a metal atom that is added, bare or in a complex, may bond to spectators, and not if one of its ligands is their like. Any other bond to one counts as another species, and so as another step. Whether such a layer would form, or last at a process's temperature, isn't tested here. Each reactant and product is at its lowest found, in a cell of its own with the whole layer. But Co(iPr-dad)2* was sought by landing the free molecule, so a lower form may lie behind a barrier. A path may pass through such a form, and the values still count from the given one.", "the_layer_alone_in_rev-vdW-DF2": {"copies_by_their_bonds": {"N to 1 Co and 1 Si": 3}}, "search": "The learned potential PET-MAD began 32 scans, tried tops in 160 further arrangements of the spectators, and refined the lowest. DFT tried 4 of its lowest paths, and a lower one may exist. Moves between sites, of the spectators too, are taken to be faster than the step.", "known_errors": ["Against 15 barriers of small molecules on Ru, Rh, Ir and NiAl, derived from measurements (three are those of functionals that match molecular beams, one of them RPBE), the mean absolute error was 0.41 eV (46% of the mean size) in rev-vdW-DF2, 0.50 (55%) in r²SCAN+rVV10, 0.35 (39%) in optB88-vdW and 0.16 (18%) in RPBE. On average rev-vdW-DF2 put the 7 from the gas 0.56 eV (77%) too low, the 5 splittings on the surface 0.29 eV (31%) too low and the 3 recombinations 0.28 eV (22%) too high. In rev-vdW-DF2, 29 differences between them of over 0.2 eV (0.87 on average) were 58% off, and 86% had the right sign. So rev-vdW-DF2 missed our pass mark (0.2 eV and 25%, with differences under 50% off and 85% right in sign). RPBE met it. Trends between faces are barely tested. No measured case had a halogen, a precursor or a large ligand, or was on Mo or a silicide.", "In all 26 whole reactions that were checked against tabulated enthalpies (of metal halides, carbonyls and RuO₄), all four methods put the way from the gaseous precursor to the film too far uphill, by a mean 1.6 to 1.9 eV a molecule (47% to 57% of the mean size). Their spread doesn't show this error, and how it's shared among the steps is unknown.", "That check is of clean faces. Among spectators only two values were checked, water's binding among O on Ru and CO's barrier to burning among O on Rh (with 0.44 of a layer, against the measured 0.5), and the mean absolute error was 0.18 eV (20% of the mean size) in rev-vdW-DF2, 0.33 (37%) in r²SCAN+rVV10, 0.18 (21%) in optB88-vdW and 0.27 (30%) in RPBE. These are too few for a pass.", "A lower arrangement may exist. A fragment that is no step's reactant has seldom had such a start.", "Of 161 random states and tops on covered faces, a search twice as long from another seed found one lower by over 0.1 eV for 29 (18%), by 1.12 eV at most, and only a higher one for 25. It found one for 1 of the 2 that had none.", "In 14 random cases with no spin in the narrower cells, VASP's r²SCAN+rVV10 gave the saddles' heights over their two ends within 0.008 eV of this program's on average (1.0% of their mean size), and 0.04 eV at worst."], "outcome": "On the lowest proposed path DFT couldn't converge this step's saddle, so the barrier is only an estimate, which may be too high or too low. The top is no stationary point: DFT relaxed it with its reacting coordinates held where PET-MAD's path was highest, and with springs on any other bond within the adsorbate that was about to part. Its distances from the slab were held too, as a first relaxation slid away from that point or was otherwise unsound. ", "top_above_the_reactants_eV": {"clean": {"optB88-vdW": -0.3, "RPBE": 0.07}}, "top_above_the_free_molecule_eV": {"clean": {"rev-vdW-DF2": -2.51, "optB88-vdW": -2.59, "RPBE": 0.83}}, "in_rev-vdW-DF2": {"apart": {"Co(iPr-dad)2*": "H to 1 Co; N to 1 Si; C to 1 Co"}, "at_the_top": {"bonds_to_the_slab_Å": {"C15–Co(s)": [2.0], "H16–Co(s)": [1.67], "N17–Si(s)": [2.01], "N38–Si(s)": [1.78], "N38–Co(s)": [2.04], "C39–Co(s)": [2.11], "N43–Co(s)": [1.95]}, "own_bonds_Å": {"C2–C6": 1.53, "C6–C8": 1.52, "Co1–N12": 1.83, "C6–N12": 1.47, "N12–C13": 1.34, "C13–C15": 1.41, "C15–H16": 1.18, "Co1–N17": 2.03, "C15–N17": 1.45, "N17–C18": 1.51, "C18–C20": 1.52, "C18–C24": 1.52, "C28–C32": 1.53, "C32–C34": 1.52, "C32–N38": 1.49, "N38–C39": 1.5, "Co1–C41": 2.06, "C39–C41": 1.5, "Co1–H42": 1.65, "C41–H42": 1.2, "C41–N43": 1.32, "N43–C44": 1.5, "C44–C46": 1.52, "C44–C50": 1.52}, "bader_charge_e": -1.65, "bader_charges_e": {"Co1": 0.73, "C2": 0.02, "C6": 0.35, "C8": 0.02, "N12": -1.1, "C13": 0.47, "C15": 0.09, "N17": -1.18, "C18": 0.28, "C20": -0.01, "C24": 0.02, "C28": -0.01, "C32": 0.33, "C34": 0.01, "N38": -1.34, "C39": 0.11, "C41": 0.41, "N43": -1.07, "C44": 0.32, "C46": 0.02, "C50": 0.01}, "work_function_eV": {"the_layer_alone": 3.86, "with_it": 3.08}, "moment_of_the_cell_μB": 1.45, "wavenumbers_cm-1": "46i 40 58 75 79 90 105 110 115 122 124 135 143 162 164 174 185 191 205 211 219 222 231 240 244 247 263 283 288 297 299 314 343 354 367 378 394 409 417 426 439 444 457 493 509 526 553 557 574 599 614 661 712 745 800 805 816 822 855 867 874 889 893 899 908 910 913 917 928 929 931 964 979 991 1000 1020 1086 1093 1099 1116 1122 1123 1126 1129 1141 1147 1153 1158 1162 1217 1271 1282 1291 1293 1294 1302 1309 1323 1327 1331 1331 1338 1344 1347 1352 1360 1362 1370 1391 1413 1420 1421 1424 1425 1428 1431 1434 1437 1438 1443 1445 1447 1450 1452 1455 1458 1507 1977 2109 2685 2837 2858 2868 2915 2917 2922 2930 2931 2933 2934 2946 2948 2967 2981 2986 2989 2992 2997 2997 3003 3006 3010 3011 3013 3024 3040 3041 3084 3098", "to_the_nearest_spectators_Å": ["H14–H(l) 1.95", "H36–H(l) 1.97", "H33–H(l) 2.09"]}}, "notes": ["Past the top further bonds part, to give Co(CH3CH(CH3)NCH)2* + iPr-dad*, so the path doesn't end at the equation's products.", "Where a top lies below the reactants or the products, the barrier is only the rise to the higher of those.", "In RPBE the reactant lies above the free molecule at this structure, so barriers and rates from that state mean little there."], "doubts": ["Some of these results are doubtful; see the notes after them."], "notes_on_the_results": {"doubts": ["Co(iPr-dad)2* has a moment, but r²SCAN+rVV10 would make the whole slab a magnet. So that method ran without spin, and its energy includes rev-vdW-DF2's change with spin, of -0.00 eV.", "Co(iPr-dad)2* on the clean face has a moment, but r²SCAN+rVV10 would make the whole slab a magnet. So that method ran without spin, and its energy includes rev-vdW-DF2's change with spin, of -0.00 eV.", "The top has a moment, but r²SCAN+rVV10 would make the whole slab a magnet. So that method ran without spin, and its energy includes rev-vdW-DF2's change with spin, of -0.30 eV.", "The clean face's top has a moment, but r²SCAN+rVV10 would make the whole slab a magnet. So that method ran without spin, and its energy includes rev-vdW-DF2's change with spin, of -0.00 eV."]}, "run_times": ["a search for a fragment's layers with the learned potential PET-MAD (218 atoms): 4,322 s on 16 vCPUs (AMD EPYC).", "anneals by molecular dynamics, and relaxations with a learned potential, and not DFT (155 atoms): 152 s on one shared H100.", "relaxations with a learned potential, and not DFT (155 atoms): 2 s on one shared H100.", "rev-vdW-DF2 relaxation of a slab in our DFT code, 4 runs (155 atoms): 163 to 366 s each on 16 vCPUs (AMD EPYC, Intel Xeon).", "rev-vdW-DF2 single point on a slab in our DFT code, with a search for lower electronic states, 5 runs (155 to 208 atoms): 54 to 2,830 s each on 16 vCPUs (AMD EPYC, Intel Xeon).", "a search for a fragment's poses with the learned potential PET-MAD (181 atoms): 3,180 s on 16 vCPUs (Intel Xeon).", "a search for a step's saddles with the learned potential PET-MAD, 2 runs (181 to 208 atoms): 4,737 to 8,114 s each on 16 vCPUs (AMD EPYC).", "a search for a fragment's poses among spectators with the learned potential PET-MAD (208 atoms): 1,412 s on 16 vCPUs (Intel Xeon).", "rev-vdW-DF2 search for a saddle and its ends in our DFT code, with the learned potential PET-MAD choosing the steps, 2 runs (208 atoms): 25,882 to 39,271 s each on 16 vCPUs (Intel Xeon).", "r²SCAN+rVV10 single point on a slab in our DFT code, with a search for lower electronic states, 2 runs (155 to 208 atoms): 500 to 503 s each on 16 vCPUs (Intel Xeon).", "optB88-vdW single point on a slab in our DFT code, with a search for lower electronic states, 2 runs (155 to 208 atoms): 67 to 1,961 s each on 16 vCPUs (AMD EPYC, Intel Xeon).", "RPBE single point on a slab in our DFT code, with a search for lower electronic states, 2 runs (155 to 208 atoms): 42 to 1,470 s each on 16 vCPUs (AMD EPYC, Intel Xeon).", "rev-vdW-DF2 relaxation of a held top in our DFT code, with the learned potential PET-MAD choosing the steps (208 atoms): 1,476 s on 16 vCPUs (Intel Xeon).", "rev-vdW-DF2 force constants of an adsorbate by finite differences in our DFT code, 9 runs (208 atoms): 2,527 to 4,949 s each on 16 vCPUs (AMD EPYC, Intel Xeon)."]}